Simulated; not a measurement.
{"formula": "Li2Pd(OH)6", "space_group": "P-3", "property": "effective masses", "method": {"name": "r²SCAN+rVV10 without spin–orbit coupling or phonons, as the bare bands' conductivity masses, averaged over each edge's carriers at 300 K", "program": "The DFT code and BoltzTraP2 26.3.1"}, "notes": ["A carrier's mass is the harmonic mean over directions.", "The distance to the next band is the least at one k-point, among the states within 0.1 eV of the edge.", "Coordinates of k are in the reciprocal axes of the conventional cell.", "The remaining notes are on the crystal's structure and ground state.", "In our tests on compounds of Rh, Ir, Pd, Pt or Au with oxygen or a halogen, the gap in r²SCAN+rVV10 was typically 30 to 50% narrower than HSE06's, which may itself be too wide."], "caution": "Some of these results are doubtful; see the notes after them.", "structure": {"cell": {"a": 5.277, "c": 4.47}, "sites": [["Li", "2d", "1/3", "2/3", 0.0444], ["Pd", "1a", 0, 0, 0], ["O", "6g", 0.0088, 0.3228, 0.7585], ["H", "6g", 0.1433, 0.3607, 0.5924]], "relaxed_in": "r²SCAN+rVV10", "starting_structure": "a calculated one, made by putting other elements into a structure from the Materials Project or the Crystallography Open Database and relaxing it with the learned potential PET-OMat"}, "values": {"electron_mass_mₑ": 1.7, "electron_masses_by_direction_mₑ": {"in the ab plane": 2.1, "along c": 1.2}, "electron_density_of_states_mass_mₑ": 4.7, "effective_density_of_conduction_states_at_300_K_per_cm3": 2.6e+20, "conduction_bottom_at": "L", "distance_to_the_next_conduction_band_eV": 0.02, "hole_mass_mₑ": 3.5, "hole_masses_by_direction_mₑ": {"in the ab plane": 5.3, "along c": 2.1}, "hole_density_of_states_mass_mₑ": 6.2, "effective_density_of_valence_states_at_300_K_per_cm3": 3.9e+20, "valence_top_at": "near k = (0.65, −0.31, 0.42)", "distance_to_the_next_valence_band_eV": 0.33}, "ground_state": {"method": "r²SCAN+rVV10", "program": "dft", "energy_above_hull_meV_per_atom": 0, "magnetic_order": "none"}, "notes_on_the_results": {"on_the_method": {"known_error": "We have no test on bands as narrow as its holes', whose masses depend strongly on the functional, and whose real carriers often hop as small polarons."}}, "run_times": {"this_property": ["r²SCAN+rVV10 single point with band energies, 5 runs (15 atoms, 96 k-points): from 5 s (bands at 100 k-points) to 20 s (bands at 320 k-points) on 16 vCPUs (Intel Xeon), summing to 51 s.", "r²SCAN+rVV10 single point with band energies (15 atoms, 96 k-points, bands at 1 k-point): 5 s on 4 vCPUs (AMD EPYC).", "BoltzTraP2, band interpolation and Boltzmann transport (15 atoms, 5 bands, 603 irreducible k-points): 15 s on 4 vCPUs (AMD EPYC).", "Together these used 15 vCPU-minutes."]}}